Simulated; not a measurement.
{"formula": "Cu2SnSe2S", "space_group": "Cmc2_1", "property": "a calculation that gave no result", "of": {"calculation": "the electrons' response", "settings": {"functional": "hse06"}}, "method": {"name": "the electrons' response in HSE06, for the crystal as relaxed in r²SCAN", "program": "dft"}, "notes": ["The remaining notes are on the crystal's structure and ground state.", "The ground state's two gaps alone don't show whether spin–orbit coupling has inverted the bands.", "r²SCAN puts Cu's and Ag's filled d levels too high, so such a compound's gap is typically 0.6 to 1.1 eV too narrow, and can close."], "structure": {"cell": {"a": 11.882, "b": 6.837, "c": 6.547}, "sites": [["Cu", "8b", 0.159, 0.1734, 0], ["Sn", "4a", 0, 0.3231, 0.5046], ["Se", "8b", 0.1769, 0.1563, 0.6335], ["S", "4a", 0, 0.3218, 0.115]], "relaxed_in": "r²SCAN", "starting_structure": "a calculated one from the Alexandria database"}, "ground_state": {"method": "r²SCAN", "program": "dft", "energy_above_hull_meV_per_atom": 40, "magnetic_order": "none"}, "notes_on_the_results": {"notes": ["The hybrid's run starts from a semilocal one with whole bands filled, and that did not reach self-consistency, as can happen where it has no gap."]}, "run_times": {"this_calculation": ["HSE06 single point (12 atoms, 36 k-points): 40 s on 16 vCPUs (AMD EPYC).", "HSE06 DFPT permittivity and Born charges with their ground state, with its SCF unconverged, 2 runs (12 atoms, 36 k-points): 24 to 63 s each on 32 vCPUs (AMD EPYC).", "Together these used 57 vCPU-minutes."]}}